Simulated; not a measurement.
{"formula": "Rb2LaYTe4", "space_group": "P2/m", "property": "refractive index and optical absorption", "method": {"name": "r²SCAN+rVV10 by independent particles, moved to HSE06's gap, without excitons, local fields, phonons or spin–orbit coupling", "program": "dft", "known_error": "In our tests on 54 crystals with direct gaps over 1.2 eV, it missed the refractive index measured below the gap by 3% on average, while Abbe numbers were about a quarter too high, and absorption near the edge was often only half the measured."}, "notes": ["If p, d or f levels of Te form a band edge, spin–orbit coupling mixes them, which can brighten a weak or forbidden transition, though not one that parity forbids, and can shrink the spread between polarisations. r²SCAN+rVV10 misplaces the f levels of La, so the transitions from or to them are unreliable.", "The onsets share the error of HSE06's gap. In our tests on 150 semiconductors to which it gave 1 to 4 eV, HSE06 missed the measured gap by 0.3 eV on average, and was up to about 1 eV too narrow in ionic ones.", "The remaining notes are on the crystal's structure and ground state.", "The gap in r²SCAN+rVV10 is typically 20 to 30% too narrow, by our tests.", "With spin–orbit coupling a gap in r²SCAN+rVV10 is usually too narrow, so it needn't be nearer the real one than the gap without."], "caution": "Some of these results are doubtful; see the notes after them.", "structure": {"cell": {"a": 7.973, "b": 4.599, "c": 8.839, "beta": 107.45}, "sites": [["Rb", "1a", 0, 0, 0], ["Rb", "1e", 0.5, 0.5, 0], ["La", "1f", 0, 0.5, 0.5], ["Y", "1g", 0.5, 0, 0.5], ["Te", "2m", 0.2464, 0, 0.7082], ["Te", "2n", 0.2752, 0.5, 0.2964]], "relaxed_in": "r²SCAN+rVV10", "starting_structure": "a calculated one from the Alexandria database"}, "values": {"refractive_index_at_long_wavelengths": 2.44, "electronic_permittivity": 5.94, "refractive_index_at_589_nm": 2.73, "refractive_index_at_589_nm_by_polarisation": {"perpendicular to the ab plane": 2.55, "along b": 2.81, "along a": 2.82}, "birefringence_at_long_wavelengths": 0.147, "birefringence_at_589_nm": 0.264, "abbe_number": null, "onset_of_direct_absorption_at_1_per_μm_eV": 2.68, "onset_above_band_gap_eV": 0.6, "onset_of_direct_absorption_at_10_per_μm_eV": 2.86, "direct_absorption_at_589_nm_per_μm": 0, "efficiency_of_an_ideal_solar_cell_0.5_μm_thick_by_direct_absorption_percent": 7.3}, "ground_state": {"method": "r²SCAN+rVV10", "program": "dft", "energy_above_hull_meV_per_atom": 7, "magnetic_order": "none"}, "notes_on_the_results": {"notes": ["Every transition is moved up by 0.33 eV, which makes the least direct gap 2.10 eV, as in HSE06. That is also its band gap, to within 0.02 eV.", "The transition across r²SCAN+rVV10's least direct gap, at Γ, is forbidden or nearly so: its Kane energy 2|p|²/m is under 0.01 eV. The first transition at that point whose mean Kane energy is 1 eV or more lies 0.74 eV higher.", "Direct absorption that is under 1 per μm, but can still matter in a thick piece, begins at the least direct gap of 2.10 eV.", "Some polarisation reaches 1 per μm at 2.64 eV, and at 2.79 eV all of them do, a spread of 0.15 eV. The first polarisation lies along b and the last nearly perpendicular to the ab plane, 90° apart.", "Up to 9 eV, the mean ε₂, smoothed by 0.1 eV, has peaks of 9.3 at 3.2 eV and 7.9 at 5.5 eV.", "The mean index rises by 0.3740 from 656 to 486 nm, for an Abbe number of 4.6, which doesn't count, since the crystal absorbs at or near those wavelengths.", "Sunlight (AM1.5G) offers 12.8 mA/cm² above the band gap of 2.08 eV, of which a film 500 nm thick on a mirror, with no reflection at its front, absorbs 4.5. With only the radiative loss of a perfect absorber with that gap, a film's efficiency would be 7.3%.", "Spin–orbit coupling, which is left out, narrows the least direct gap by 0.30 eV, and may move the onsets by as much. A solar cell's efficiency could be far from this one."]}, "run_times": {"this_property": ["HSE06 single point with band energies (8 atoms, 45 k-points, bands at 5 k-points): 12 s on 16 vCPUs (AMD EPYC).", "r²SCAN+rVV10 single point with independent-particle optics (8 atoms, 54 k-points, 122 bands, k·p interpolation between the k-points): 2.0 min on 4 vCPUs (Intel Xeon).", "r²SCAN+rVV10 single point with independent-particle optics (8 atoms, 54 k-points, 1 k-point for the optics, 35 empty bands): 68 s on 4 vCPUs (Intel Xeon).", "Together these used 16 vCPU-minutes."]}}